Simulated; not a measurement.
{"series": "AlN with 2 Ca on cation sites and 2 X on cation sites, in a cell of 48 formula units, stress-free", "what_changes": "the element X", "about": "These values are gathered from the members' own records, and the series may have further members that aren't given here. A pair of members is compared in the methods that have both. The methods disagree on it if two put it in opposite orders, each by more than any stated margin, and it's otherwise too close to tell if one is within that margin. Signs are counted likewise. A percentage is null where the mean size is within the margin. Agreement between methods doesn't show that they're right.", "quantities": [{"quantity": "the rock salt phase's energy over the wurtzite phase's, in meV per formula unit", "methods_and_checks": ["DFT, from structures that the learned potential PET-MAD proposed. Each semilocal functional has its own relaxations, and any other method is a single point on those of r²SCAN+rVV10. Rock salt's cations are always quasi-random. The nearest checks against measurements follow, for r²SCAN+rVV10. The dopant's share past which rock salt is lower than wurtzite, against where it first appears in films: 33% off on 4 values (mark 25%). This missed our marks. It's 49% against 35 to 40% in AlScN, 37% against 58% in ZnMgO, and 19% against 30% in AlCrN."], "members": [{"member": "Ti", "r²SCAN+rVV10": 287.4, "r²SCAN": 329.9, "PBEsol": 194.7, "LDA": 178.3, "HSE06": 283.5}, {"member": "Zr", "r²SCAN+rVV10": 299.5, "r²SCAN": 341.7, "PBEsol": 204.1, "LDA": 190.2, "HSE06": 292.7}, {"member": "Hf", "r²SCAN+rVV10": 294.1, "r²SCAN": 336.7, "PBEsol": 201.0, "LDA": 186.9, "HSE06": 289.0}, {"member": "Si", "r²SCAN+rVV10": 350.2, "r²SCAN": 392.0, "PBEsol": 250.5, "LDA": 236.4, "HSE06": 342.3}, {"member": "Ge", "r²SCAN+rVV10": 351.7, "r²SCAN": 394.0, "PBEsol": 256.0, "LDA": 242.7, "HSE06": 347.9}, {"member": "Sn", "r²SCAN+rVV10": 340.7, "r²SCAN": 383.2, "PBEsol": 249.9, "LDA": 237.4, "HSE06": 338.3}], "agreement": {"margin": 2.0, "all methods": {"on_each_member's_sign": {"agree": 6, "disagree": 0}, "on_each_pair's_order": {"agree": 13, "disagree": 0, "too_close_to_tell": 2}}, "r²SCAN against r²SCAN+rVV10": {"on_each_member's_sign": {"agree": 6, "disagree": 0}, "on_each_pair's_order": {"agree": 14, "disagree": 0, "too_close_to_tell": 1}, "mean_difference": 42.3, "mean_absolute_difference_as_percent_of_the_mean_size": 13.2, "mean_absolute_difference_in_changes_between_members_as_percent_of_their_mean_size": 1.0}, "PBEsol against r²SCAN+rVV10": {"on_each_member's_sign": {"agree": 6, "disagree": 0}, "on_each_pair's_order": {"agree": 13, "disagree": 0, "too_close_to_tell": 2}, "mean_difference": -94.6, "mean_absolute_difference_as_percent_of_the_mean_size": 29.5, "mean_absolute_difference_in_changes_between_members_as_percent_of_their_mean_size": 10.5}, "LDA against r²SCAN+rVV10": {"on_each_member's_sign": {"agree": 6, "disagree": 0}, "on_each_pair's_order": {"agree": 13, "disagree": 0, "too_close_to_tell": 2}, "mean_difference": -109.0, "mean_absolute_difference_as_percent_of_the_mean_size": 33.9, "mean_absolute_difference_in_changes_between_members_as_percent_of_their_mean_size": 11.1}, "HSE06 against r²SCAN+rVV10": {"on_each_member's_sign": {"agree": 6, "disagree": 0}, "on_each_pair's_order": {"agree": 14, "disagree": 0, "too_close_to_tell": 1}, "mean_difference": -4.98, "mean_absolute_difference_as_percent_of_the_mean_size": 1.6, "mean_absolute_difference_in_changes_between_members_as_percent_of_their_mean_size": 7.1}}}, {"quantity": "the wurtzite phase's gap, in eV", "methods_and_checks": ["DFT, from structures that the learned potential PET-MAD proposed. Each semilocal functional has its own relaxations, and any other method is a single point on those of r²SCAN+rVV10. The gap counts a defect's level. The nearest checks against measurements follow. The HSE06 gap, against AlScN, AlBN, AlYN and ZnMgO films: 12% off on 13 values (mark 10%); the changes are 39% off; 7 of 8 go the right way. This missed our marks."], "members": [{"member": "Ti", "r²SCAN+rVV10": 3.0, "r²SCAN": 3.0, "PBEsol": 2.64, "LDA": 2.63, "HSE06": 4.12}, {"member": "Zr", "r²SCAN+rVV10": 3.83, "r²SCAN": 3.85, "PBEsol": 3.31, "LDA": 3.33, "HSE06": 4.71}, {"member": "Hf", "r²SCAN+rVV10": 4.05, "r²SCAN": 4.06, "PBEsol": 3.38, "LDA": 3.58, "HSE06": 4.84}, {"member": "Si", "r²SCAN+rVV10": 4.18, "r²SCAN": 4.19, "PBEsol": 3.48, "LDA": 3.75, "HSE06": 4.97}, {"member": "Ge", "r²SCAN+rVV10": 3.91, "r²SCAN": 3.92, "PBEsol": 3.25, "LDA": 3.49, "HSE06": 4.75}, {"member": "Sn", "r²SCAN+rVV10": 3.52, "r²SCAN": 3.52, "PBEsol": 2.91, "LDA": 3.1, "HSE06": 4.38}], "agreement": {"margin": 0.03, "all methods": {"on_each_member's_sign": {"agree": 6, "disagree": 0}, "on_each_pair's_order": {"agree": 14, "disagree": 1}}, "r²SCAN against r²SCAN+rVV10": {"on_each_member's_sign": {"agree": 6, "disagree": 0}, "on_each_pair's_order": {"agree": 15, "disagree": 0}, "mean_difference": 0.00833, "mean_absolute_difference_as_percent_of_the_mean_size": 0.2, "mean_absolute_difference_in_changes_between_members_as_percent_of_their_mean_size": 1.7}, "PBEsol against r²SCAN+rVV10": {"on_each_member's_sign": {"agree": 6, "disagree": 0}, "on_each_pair's_order": {"agree": 14, "disagree": 1}, "mean_difference": -0.587, "mean_absolute_difference_as_percent_of_the_mean_size": 15.7, "mean_absolute_difference_in_changes_between_members_as_percent_of_their_mean_size": 29.1}, "LDA against r²SCAN+rVV10": {"on_each_member's_sign": {"agree": 6, "disagree": 0}, "on_each_pair's_order": {"agree": 15, "disagree": 0}, "mean_difference": -0.435, "mean_absolute_difference_as_percent_of_the_mean_size": 11.6, "mean_absolute_difference_in_changes_between_members_as_percent_of_their_mean_size": 10.7}, "HSE06 against r²SCAN+rVV10": {"on_each_member's_sign": {"agree": 6, "disagree": 0}, "on_each_pair's_order": {"agree": 15, "disagree": 0}, "mean_difference": 0.88, "mean_absolute_difference_as_percent_of_the_mean_size": 23.5, "mean_absolute_difference_in_changes_between_members_as_percent_of_their_mean_size": 25.6}}}, {"quantity": "the barrier to uniform reversal by the layered hexagonal structure, in meV per formula unit", "methods_and_checks": ["DFT, from structures that the learned potential PET-MAD proposed. Each semilocal functional has its own relaxations, and any other method is a single point on those of r²SCAN+rVV10. A barrier is its top over the starting state, so it leaves out the larger climb from any lower structure on the way. Barriers have no measured values. The nearest checks against measurements follow, for r²SCAN+rVV10. The steepest slope of a uniform reversal's energy against its polarisation, in stress-free cells, against alloy films' coercive fields: 4.0 times as large on 9 values (mark 50%). This missed our marks. In clamped AlScN it's 6 times. Films switch by nuclei and moving walls. That slope's relative changes, against those of coercive fields: the changes are 39% off; 12 of 14 go the right way. This met our marks."], "members": [{"member": "Ti", "r²SCAN+rVV10": 202.5, "r²SCAN": 211.5, "PBEsol": 168.2, "LDA": 165.6, "HSE06": 201.1}, {"member": "Zr", "r²SCAN+rVV10": 203.4, "r²SCAN": 212.4, "PBEsol": 167.8, "LDA": 165.9, "HSE06": 200.2}, {"member": "Hf", "r²SCAN+rVV10": 202.8, "r²SCAN": 211.8, "PBEsol": 168.2, "LDA": 166.2, "HSE06": 200.3}, {"member": "Si", "r²SCAN+rVV10": 248.2, "r²SCAN": 257.4, "PBEsol": 210.3, "LDA": 208.9, "HSE06": 245.7}, {"member": "Ge", "r²SCAN+rVV10": 246.4, "r²SCAN": 255.7, "PBEsol": 209.7, "LDA": 208.7, "HSE06": 244.7}, {"member": "Sn", "r²SCAN+rVV10": 236.0, "r²SCAN": 245.2, "PBEsol": 201.6, "LDA": 200.6, "HSE06": 234.7}], "agreement": {"margin": 2.0, "all methods": {"on_each_member's_sign": {"agree": 6, "disagree": 0}, "on_each_pair's_order": {"agree": 11, "disagree": 0, "too_close_to_tell": 4}}, "r²SCAN against r²SCAN+rVV10": {"on_each_member's_sign": {"agree": 6, "disagree": 0}, "on_each_pair's_order": {"agree": 11, "disagree": 0, "too_close_to_tell": 4}, "mean_difference": 9.12, "mean_absolute_difference_as_percent_of_the_mean_size": 4.1, "mean_absolute_difference_in_changes_between_members_as_percent_of_their_mean_size": 0.6}, "PBEsol against r²SCAN+rVV10": {"on_each_member's_sign": {"agree": 6, "disagree": 0}, "on_each_pair's_order": {"agree": 11, "disagree": 0, "too_close_to_tell": 4}, "mean_difference": -35.6, "mean_absolute_difference_as_percent_of_the_mean_size": 15.9, "mean_absolute_difference_in_changes_between_members_as_percent_of_their_mean_size": 6.6}, "LDA against r²SCAN+rVV10": {"on_each_member's_sign": {"agree": 6, "disagree": 0}, "on_each_pair's_order": {"agree": 11, "disagree": 0, "too_close_to_tell": 4}, "mean_difference": -37.2, "mean_absolute_difference_as_percent_of_the_mean_size": 16.7, "mean_absolute_difference_in_changes_between_members_as_percent_of_their_mean_size": 6.0}, "HSE06 against r²SCAN+rVV10": {"on_each_member's_sign": {"agree": 6, "disagree": 0}, "on_each_pair's_order": {"agree": 11, "disagree": 0, "too_close_to_tell": 4}, "mean_difference": -2.1, "mean_absolute_difference_as_percent_of_the_mean_size": 0.9, "mean_absolute_difference_in_changes_between_members_as_percent_of_their_mean_size": 3.5}}}, {"quantity": "the barrier on the lowest free path found, in meV per formula unit", "methods_and_checks": ["DFT, from structures that the learned potential PET-MAD proposed. Each semilocal functional has its own relaxations, and any other method is a single point on those of r²SCAN+rVV10. A barrier is its top over the starting state, so it leaves out the larger climb from any lower structure on the way. On a free path the rows of atoms needn't reverse in step, so its barrier depends on the cell's size. The main method is r²SCAN+rVV10. The other methods have only the saddle that is highest in the main one. Barriers have no measured values. The nearest checks against measurements follow, for r²SCAN+rVV10. The steepest slope of a uniform reversal's energy against its polarisation, in stress-free cells, against alloy films' coercive fields: 4.0 times as large on 9 values (mark 50%). This missed our marks. In clamped AlScN it's 6 times. Films switch by nuclei and moving walls. That slope's relative changes, against those of coercive fields: the changes are 39% off; 12 of 14 go the right way. This met our marks."], "members": [{"member": "Ti", "r²SCAN+rVV10": 80.8, "r²SCAN": 77.3, "PBEsol": 78.6, "LDA": 81.9, "HSE06": 77.4}, {"member": "Zr", "r²SCAN+rVV10": 81.3, "r²SCAN": 77.8, "PBEsol": 79.9, "LDA": 83.0, "HSE06": 78.5}, {"member": "Hf", "r²SCAN+rVV10": 79.5, "r²SCAN": 76.3, "PBEsol": 77.7, "LDA": 80.5, "HSE06": 76.5}, {"member": "Si", "r²SCAN+rVV10": 87.8, "r²SCAN": 84.8, "PBEsol": 85.0, "LDA": 88.1, "HSE06": 85.3}, {"member": "Ge", "r²SCAN+rVV10": 87.9, "r²SCAN": 84.6, "PBEsol": 85.2, "LDA": 88.5, "HSE06": 84.8}, {"member": "Sn", "r²SCAN+rVV10": 84.9, "r²SCAN": 81.1, "PBEsol": 83.1, "LDA": 86.4, "HSE06": 81.5}], "agreement": {"margin": 2.0, "all methods": {"on_each_member's_sign": {"agree": 6, "disagree": 0}, "on_each_pair's_order": {"agree": 10, "disagree": 0, "too_close_to_tell": 5}}, "r²SCAN against r²SCAN+rVV10": {"on_each_member's_sign": {"agree": 6, "disagree": 0}, "on_each_pair's_order": {"agree": 11, "disagree": 0, "too_close_to_tell": 4}, "mean_difference": -3.38, "mean_absolute_difference_as_percent_of_the_mean_size": 4.0, "mean_absolute_difference_in_changes_between_members_as_percent_of_their_mean_size": 7.7}, "PBEsol against r²SCAN+rVV10": {"on_each_member's_sign": {"agree": 6, "disagree": 0}, "on_each_pair's_order": {"agree": 10, "disagree": 0, "too_close_to_tell": 5}, "mean_difference": -2.12, "mean_absolute_difference_as_percent_of_the_mean_size": 2.5, "mean_absolute_difference_in_changes_between_members_as_percent_of_their_mean_size": 15.2}, "LDA against r²SCAN+rVV10": {"on_each_member's_sign": {"agree": 6, "disagree": 0}, "on_each_pair's_order": {"agree": 10, "disagree": 0, "too_close_to_tell": 5}, "mean_difference": 1.03, "mean_absolute_difference_as_percent_of_the_mean_size": 1.2, "mean_absolute_difference_in_changes_between_members_as_percent_of_their_mean_size": 14.7}, "HSE06 against r²SCAN+rVV10": {"on_each_member's_sign": {"agree": 6, "disagree": 0}, "on_each_pair's_order": {"agree": 11, "disagree": 0, "too_close_to_tell": 4}, "mean_difference": -3.03, "mean_absolute_difference_as_percent_of_the_mean_size": 3.6, "mean_absolute_difference_in_changes_between_members_as_percent_of_their_mean_size": 9.6}}}, {"quantity": "the polarisation that reverses by the layered hexagonal structure, in μC/cm²", "methods_and_checks": ["DFT, from structures that the learned potential PET-MAD proposed. Each semilocal functional has its own relaxations, and any other method is a single point on those of r²SCAN+rVV10. The nearest checks against measurements follow, for r²SCAN+rVV10. The polarisation, against the remanent one of AlScN, AlBN, AlYN, AlGdN, GaScN and ZnMgO films: 7% off on 15 values (mark 10%); the changes are 37% off; 6 of 6 go the right way. This met our marks."], "members": [{"member": "Ti", "r²SCAN+rVV10": 130.9, "r²SCAN": 130.7, "PBEsol": 129.8, "LDA": 131.8}, {"member": "Zr", "r²SCAN+rVV10": 128.2, "r²SCAN": 128.1, "PBEsol": 127.1, "LDA": 129.0}, {"member": "Hf", "r²SCAN+rVV10": 128.6, "r²SCAN": 128.5, "PBEsol": 127.5, "LDA": 129.5}, {"member": "Si", "r²SCAN+rVV10": 133.6, "r²SCAN": 133.4, "PBEsol": 132.5, "LDA": 134.6}, {"member": "Ge", "r²SCAN+rVV10": 132.9, "r²SCAN": 132.7, "PBEsol": 131.8, "LDA": 133.9}, {"member": "Sn", "r²SCAN+rVV10": 130.9, "r²SCAN": 130.6, "PBEsol": 129.9, "LDA": 132.0}], "agreement": {"margin": 0.3, "all methods": {"on_each_member's_sign": {"agree": 6, "disagree": 0}, "on_each_pair's_order": {"agree": 14, "disagree": 0, "too_close_to_tell": 1}}, "r²SCAN against r²SCAN+rVV10": {"on_each_member's_sign": {"agree": 6, "disagree": 0}, "on_each_pair's_order": {"agree": 14, "disagree": 0, "too_close_to_tell": 1}, "mean_difference": -0.183, "mean_absolute_difference_as_percent_of_the_mean_size": 0.1, "mean_absolute_difference_in_changes_between_members_as_percent_of_their_mean_size": 3.3}, "PBEsol against r²SCAN+rVV10": {"on_each_member's_sign": {"agree": 6, "disagree": 0}, "on_each_pair's_order": {"agree": 14, "disagree": 0, "too_close_to_tell": 1}, "mean_difference": -1.08, "mean_absolute_difference_as_percent_of_the_mean_size": 0.8, "mean_absolute_difference_in_changes_between_members_as_percent_of_their_mean_size": 1.3}, "LDA against r²SCAN+rVV10": {"on_each_member's_sign": {"agree": 6, "disagree": 0}, "on_each_pair's_order": {"agree": 14, "disagree": 0, "too_close_to_tell": 1}, "mean_difference": 0.95, "mean_absolute_difference_as_percent_of_the_mean_size": 0.7, "mean_absolute_difference_in_changes_between_members_as_percent_of_their_mean_size": 4.8}}}]}